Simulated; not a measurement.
{"formula": "LiO3", "space_group": "Imm2", "property": "refractive index and optical absorption", "method": {"name": "r²SCAN by independent particles, moved to HSE06's gap, without excitons, local fields, phonons or spin–orbit coupling", "program": "dft", "known_error": "We have no test on magnets, and in our tests on 54 other crystals with direct gaps over 1.2 eV, it missed the refractive index measured below the gap by 3% on average."}, "notes": ["The onsets share the error of HSE06's gap. We have no test on such magnets, and in our tests on 44 magnetic insulators of 3d metals HSE06 missed the measured gap by 0.7 eV on average.", "The remaining notes are on the crystal's structure and ground state.", "r²SCAN can choose the wrong magnetic order, or give one to a crystal that really has none."], "caution": "Some of these results are doubtful; see the notes after them.", "structure": {"cell": {"a": 2.898, "b": 4.953, "c": 5.413}, "sites": [["Li", "2a", 0, 0, 0], ["O", "2a", 0, 0, 0.5024], ["O", "4d", 0, 0.2231, 0.6422]], "relaxed_in": "r²SCAN", "starting_structure": "a calculated one from the Open Quantum Materials Database"}, "values": {"refractive_index_at_long_wavelengths": 1.83, "electronic_permittivity": 3.33, "refractive_index_at_589_nm": 1.94, "refractive_index_at_589_nm_by_polarisation": {"along a": 2.02, "along b": 2.2, "along c": 1.56}, "birefringence_at_long_wavelengths": 0.544, "birefringence_at_589_nm": 0.641, "abbe_number": 7.2, "onset_of_direct_absorption_at_1_per_μm_eV": 3.36, "onset_above_band_gap_eV": 0.18, "onset_of_direct_absorption_at_10_per_μm_eV": 3.36, "direct_absorption_at_589_nm_per_μm": 0, "efficiency_of_an_ideal_solar_cell_0.5_μm_thick_by_direct_absorption_percent": 1.8}, "ground_state": {"method": "r²SCAN", "program": "dft", "energy_above_hull_meV_per_atom": 118, "magnetic_order": "antiferromagnetic"}, "notes_on_the_results": {"notes": ["Every transition is moved up by 1.73 eV, which makes the least direct gap 3.36 eV, as in HSE06. The band gap in HSE06 is 3.18 eV, and without phonons nothing is absorbed between the two.", "The transition across r²SCAN's least direct gap is weak: its Kane energy 2|p|²/m is 0.34 eV, as a mean over polarisations (0.86 along a, 0.16 along b and 0.00 along c). No transition at that point up to 3.0 eV higher has a mean Kane energy of 1 eV. But absorption is strong just above that gap, so the transition across the least direct gap doesn't describe the edge.", "Up to 10 eV, the mean ε₂, smoothed, has peaks of 7.7 at 3.4 eV, 6.5 at 4.6 eV and 2.3 at 9.4 eV.", "Sunlight (AM1.5G) offers 1.1 mA/cm² above the band gap of 3.18 eV, of which a film 500 nm thick on a mirror, with no reflection at its front, absorbs 0.7 by direct transitions. With only the radiative loss of a perfect absorber with that gap, a film's efficiency would be 1.8%. That is as uncertain as the absorption near the edge.", "The shift exceeds the gap that it corrects, so the strength of the absorption near the edge is uncertain. Where that absorption is strong, the index is uncertain too, even at long wavelengths. In a magnet one shift for all transitions is crude, and those within an ion's own shell, which colour many such crystals, are missing. Local fields, which are strong in a molecule or a molecular ion, would lower the index most along its bonds, and can halve the birefringence.", "The order of its spins splits polarisations that the given structure makes alike, so the spread of the onsets is unsure, and the birefringence may owe something to that order.", "The remaining notes are on the crystal's structure and ground state.", "Where a spin is spread over several atoms, as here, the gap in r²SCAN was typically about half of HSE06's in our tests."]}, "run_times": {"this_property": ["HSE06 single point with band energies (8 atoms, 96 k-points, bands at 5 k-points, spin-polarised): 14 s on 16 vCPUs (AMD EPYC).", "r²SCAN single point with independent-particle optics, 2 runs (8 atoms, 480 k-points, spin-polarised): 57 s (1 k-point for the optics, 12 empty bands) and 16 min (20 empty bands) on 4 vCPUs (AMD EPYC).", "Together these used 72 vCPU-minutes."]}}